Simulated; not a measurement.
{"formula": "CsS2IO8", "space_group": "C2/m", "property": "refractive index and optical absorption", "method": {"name": "r²SCAN by independent particles, moved to HSE06's gap, without excitons, local fields, phonons or spin–orbit coupling", "program": "dft", "known_error": "In our tests on 54 crystals with direct gaps over 1.2 eV, it missed the refractive index measured below the gap by 3% on average, while Abbe numbers were about a quarter too high, and absorption near the edge was often only half the measured."}, "notes": ["If p, d or f levels of I form a band edge, spin–orbit coupling mixes them, which can brighten a weak or forbidden transition, though not one that parity forbids, and can shrink the spread between polarisations.", "Coordinates of k are in the reciprocal axes of the conventional cell.", "The remaining notes are on the crystal's structure and ground state.", "The gap in r²SCAN is typically 20 to 30% too narrow, by our tests."], "structure": {"cell": {"a": 10.253, "b": 5.247, "c": 9.277, "beta": 114.6}, "sites": [["Cs", "2a", 0, 0, 0], ["S", "4i", 0.405, 0, 0.261], ["I", "2c", 0, 0, 0.5], ["O", "4i", 0.2916, 0, 0.3137], ["O", "4i", 0.3647, 0, 0.0921], ["O", "8j", 0.0064, 0.2709, 0.33]], "relaxed_in": "r²SCAN", "starting_structure": "a calculated one from the Alexandria database"}, "values": {"refractive_index_at_long_wavelengths": 1.71, "electronic_permittivity": 2.93, "refractive_index_at_589_nm": 1.75, "refractive_index_at_589_nm_by_polarisation": {"nearly perpendicular to the bc plane": 1.54, "along b": 1.84, "at 6° from c": 1.86}, "birefringence_at_long_wavelengths": 0.285, "birefringence_at_589_nm": 0.325, "abbe_number": 24, "onset_of_direct_absorption_at_1_per_μm_eV": 4.43, "onset_above_band_gap_eV": 0.35, "onset_of_direct_absorption_at_10_per_μm_eV": 4.58, "direct_absorption_at_589_nm_per_μm": 0, "efficiency_of_an_ideal_solar_cell_0.5_μm_thick_by_direct_absorption_percent": 0.0}, "ground_state": {"method": "r²SCAN", "program": "dft", "energy_above_hull_meV_per_atom": 0, "magnetic_order": "none"}, "notes_on_the_results": {"notes": ["Every transition is moved up by 1.02 eV, which makes the least direct gap 4.29 eV, as in HSE06. The band gap in HSE06 is 4.08 eV, and without phonons nothing is absorbed between the two.", "The transition across r²SCAN's least direct gap, at a point near k = (0, 0.5, 0), is weak: its Kane energy 2|p|²/m is 0.01 eV, as a mean over polarisations. The first transition at that point whose mean Kane energy is 1 eV or more lies 0.47 eV higher.", "Some polarisation reaches 1 per μm at 4.41 eV, and at 5.48 eV all of them do, a spread of 1.07 eV. The first polarisation lies nearly perpendicular to the ab plane and the last nearly perpendicular to the bc plane, 82° apart.", "Up to 11 eV, the mean ε₂, smoothed by 0.1 eV, has 5 peaks, of which the lowest in energy and the most prominent are 3.3 at 4.8 eV, 2.3 at 6.5 eV, 1.6 at 7.6 eV and 1.1 at 8.2 eV.", "The onsets share the error of HSE06's gap. In our tests on crystals other than halides to which it gave 4 to 6 eV, HSE06 missed 14 measured band gaps by 0.4 eV on average, nearly always too narrow, and 28 edges of absorption by as much, either way."]}, "run_times": {"this_property": ["HSE06 single point with band energies (12 atoms, 24 k-points, bands at 7 k-points): 10 s on 16 vCPUs (AMD EPYC).", "r²SCAN single point with independent-particle optics (12 atoms, 81 k-points, 88 bands, k·p interpolation between the k-points): 54 s on 4 vCPUs (AMD EPYC).", "r²SCAN single point with independent-particle optics (12 atoms, 81 k-points, 1 k-point for the optics, 22 empty bands): 12 s on 4 vCPUs (AMD EPYC).", "Together these used 7.1 vCPU-minutes."]}}